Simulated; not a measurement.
{"formula": "Rh2Al5", "space_group": "P6_3/mmc", "property": "core-level shift in X-ray photoemission", "of": {"line": "Rh 3d", "reference": "rhodium, in space group 225"}, "method": {"name": "r²SCAN without spin–orbit coupling, with a core electron lifted to the Fermi level on one atom in a supercell of 28 atoms, and the valence electrons relaxed (ΔSCF). Our own script subtracts the reference crystal's result", "program": "VASP 6.6.1", "known_error": "In our tests on 43 lines of metals it missed the measured shifts by 0.3 eV on average, and Pd's and Pt's in intermetallics were about 0.6 too high."}, "notes": ["The sites of Rh are numbered as the structure lists them, and a value without a site is the mean over its atoms.", "A positive shift is a higher binding energy than the reference's. The initial-state part is from the level's depth in the ground state, and the screening part is positive where the hole is screened less well than in the reference. Satellites, vibrations and surfaces are left out.", "The level's depth is from the crystal's own cell, and the screening part from two runs of the supercell with the same settings, with the hole and without. There the hole's atom is a species of its own, and the others may have softer PAW files.", "The reference was calculated at its measured structure."], "structure": {"cell": {"a": 7.898, "c": 7.837}, "sites": [["Rh", "2c", "1/3", "2/3", 0.25], ["Rh", "6h", 0.8702, 0.7404, 0.25], ["Al", "2a", 0, 0, 0], ["Al", "6h", 0.5282, 0.0564, 0.25], ["Al", "12k", 0.192, 0.384, 0.0596]], "relaxed_in": "r²SCAN", "starting_structure": "a calculated one from the Materials Project"}, "values": {"binding_energy_from_the_fermi_level_eV": 307.79, "binding_energy_shift_eV": 0.59, "initial_state_part_eV": -0.05, "screening_part_eV": 0.64, "binding_energy_from_the_fermi_level_by_site_eV": {"Rh1": 307.82, "Rh2": 307.78}, "binding_energy_shift_by_site_eV": {"Rh1": 0.62, "Rh2": 0.58}, "initial_state_part_by_site_eV": {"Rh1": -0.15, "Rh2": -0.02}, "screening_part_by_site_eV": {"Rh1": 0.77, "Rh2": 0.59}, "counted_from": "the Fermi level", "reference_counted_from": "the Fermi level"}, "ground_state": {"method": "r²SCAN", "program": "our DFT code", "energy_above_hull_meV_per_atom": 0, "magnetic_order": "none"}, "run_times": {"this_property": ["VASP, r²SCAN ground state with its core levels, 2 runs: 19 s (1 atom, 25×25×25 k-mesh) and 6.1 min (28 atoms, 7×7×7 k-mesh) on 16 vCPUs (AMD EPYC).", "VASP, r²SCAN ΔSCF core-level binding energy from a ground state and a core-hole run, 3 runs (4×4×4 k-mesh): from 3.2 min to 8.9 min (both of those: 28 atoms) on 16 vCPUs, summing to 19 min.", "Together these used 6.8 vCPU-hours.", "Its runs, timed or not, include those on its reference."]}}